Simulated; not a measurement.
{"property": "hyperfine couplings of a paramagnetic defect, as ESR and ENDOR would see them", "host": "diamond", "formula": "C", "defect": "Al on a site of C next to B on a site of C", "symbol": "Al_C–B_C", "charge": 1, "spin_S": "1/2", "method": "Every coupling is calculated by DFT, and not measured, in the plane-wave PAW program VASP 6.6.1 (a patched build), with the tensors as in Szász, Hornos, Marsman and Gali (Phys. Rev. B 88, 075202). Each is under its method's name: the screened hybrid HSE06; DD-PBE0, an unscreened hybrid with a share of 1/ε∞ = 0.173 of exact exchange (with ε∞ from r²SCAN in our DFT code); the meta-GGA r²SCAN; or the GGA PBEsol. With less exact exchange a trapped carrier tends to spread further. The cell has 216 sites, on r²SCAN's lattice from our DFT code, with the Γ point alone, a cutoff of 400 eV and the PAW files Al_GW, B and C. The starting structure and the spin came from an earlier search over sites, shapes and spins, in r²SCAN and HSE06 in our DFT code. HSE06 relaxed it at that spin, aiming at forces under 0.05 eV/Å. Each method was then made self-consistent at that one structure and spin, from HSE06's orbitals. The contact term includes VASP's perturbative term for the core's polarisation at B and C, which VASP finds with a GGA's potential in every method. It leaves out the frozen core's polarisation at Al. The calculation is scalar-relativistic, with no spin–orbit coupling, and so has no g shift and no orbital term. It has no vibrations either. Nuclear spins, moments and abundances are from EasySpin's table, after Stone (IAEA INDC(NDS)-0658 and 0650).", "lab_check": "For nuclei other than transition-metal guests' own, the method passed its check against 73 measured couplings of 45 centres: HSE06's median error in a coupling's size was 7%, with 65 within 30%. DD-PBE0's was 7%, r²SCAN's 10% and PBEsol's 19%. HSE06's median error in 16 measured quadrupole couplings' sizes was 8%, and 58 of 71 centres had the point group of their source's model. Signs weren't checked, and many of the measured values were read from abstracts or from others' tables. Another 8 measured centres have no finished calculation.", "known_error": "In tests in HSE06 on a few centres, the largest coupling of the atom with the most spin changed by up to 7% in a cell twice as large (5 centres, in SiC, AlN, Si₃N₄ and HfO₂), by up to 3% with a higher cutoff and finer grids (9 centres), and by under 1% when relaxed further (10). In the first two of those tests, weaker couplings changed by up to 11% and 6%. All of those were at the Γ point. For five more centres in smaller cells of InGaZnO₄, In₂O₃ and ZnO, three of them at a mean-value point, the higher cutoff and finer grids changed none by over 4%. In narrower gaps the spin reaches further, and the errors are larger: for Se⁺ in Si, in PBEsol, 512 sites on a mesh changed the nearest Si's coupling by about 20%, and a weaker one by over a factor of two. Each PAW file was tested on a few small radicals or free ions, against all-electron X2C in PySCF in the same functional, with the coupling's operator by our own code. Each isotope below has VASP's error in a for the worst test with s-like spin, and for the worst with pure p or d spin, whose a comes from polarisation alone, where there was such a test. Those errors are percentages of the all-electron HSE06 value, and a positive one lies on the side away from zero. With p or d spin, much of r²SCAN's and PBEsol's difference from HSE06 in a is this error in the core's treatment, so b and the atoms' spins compare the functionals more fairly. The field gradients weren't tested in that way. Quadrupole couplings of B, Zn, Ga, Ge and In may be somewhat off. Searching 61 defects again, with three times the random moves, found a lower state at 7 of their 183 stable charges (4%).", "definitions": "Couplings are for H = S·A·I, with the state's whole spin S, and include the sign of the isotope's magnetic moment. The isotropic part a is the contact term. The axial part b is half of the dipolar principal value of largest size, so an axial tensor has a + 2b along its axis and a − b across it. At g = 2, 28.0 MHz splits a line by 1 mT. Vzz is the electric field gradient's principal value of largest size, and η is |Vxx − Vyy|/|Vzz|. In the methods other than HSE06, b and Vzz are from the principal values whose axes lie nearest to HSE06's. An atom's spin is the net spin, in electrons, of all the space that is nearer to it than to any other atom, so a vacancy's is shared among its neighbours. The parts by angular momentum are those within its PAW sphere, which misses much of a diffuse orbital and can take in some of a neighbour's. Places are in Å from the defect's middle. They and the axes are in the Cartesian frame of the primitive cell below. A small v is a vacancy.", "notes": ["In HSE06 20% of the net spin lies on the half of the cell's atoms that are furthest from the defect and from its main spins, so its couplings probably depend on the cell's size.", "The quadrupole coupling of Al may be somewhat too small, through its PAW file."], "structure_in_HSE06": {"in_words": "One Al lies on a 4-fold site of C, with 3 C at 1.80 to 1.84 Å and 1 B at 1.92 Å. One B lies 0.53 Å from a 4-fold site of C, with 3 C at 1.53 Å and 1 Al at 1.92 Å. Those two atoms are 1.92 Å apart.", "atoms_as_element_x_y_z_spin": ["Al -0.56 0.55 0.55 0.05", "B 0.56 -0.55 -0.55 0.00", "C 1.16 -1.16 0.71 0.00", "C 1.16 0.71 -1.16 0.00", "C -0.70 -1.16 -1.16 0.01", "C -1.62 -0.39 1.65 0.05", "C -1.62 1.65 -0.39 0.05", "C 0.40 1.66 1.66 0.24", "C 2.06 -2.05 -0.26 0.00", "C 2.06 -0.26 -2.06 0.00", "C 0.26 -2.05 -2.05 0.00"]}, "spin_on_all_atoms_by_element": {"HSE06": {"Al": 0.05, "B": 0.0, "C": 0.95}, "DD-PBE0": {"Al": 0.05, "B": 0.0, "C": 0.95}, "r²SCAN": {"Al": 0.04, "B": 0.0, "C": 0.96}, "PBEsol": {"Al": 0.04, "B": 0.01, "C": 0.95}}, "isotopes": {"²⁷Al": {"I": "5/2", "γ/2π_MHz/T": 11.103, "Q_barn": 0.1466, "natural_abundance_percent": 100.0, "tests_on_radicals": {"with s-like spin": {"all_electron_a_in_HSE06_MHz": 640, "VASP's_error_percent": {"HSE06": -1, "r²SCAN": -5, "PBEsol": 0}}, "with pure p spin": {"all_electron_a_in_HSE06_MHz": -118, "VASP's_error_percent": {"HSE06": 4, "r²SCAN": 11, "PBEsol": -4}}, "VASP's_error_in_b_in_HSE06_percent": 0}}, "¹¹B": {"I": "3/2", "γ/2π_MHz/T": 13.663, "Q_barn": 0.04059, "natural_abundance_percent": 80.1, "tests_on_radicals": {"with s-like spin": {"all_electron_a_in_HSE06_MHz": 375, "VASP's_error_percent": {"HSE06": 1, "r²SCAN": 2, "PBEsol": 4}}, "with pure p spin": {"all_electron_a_in_HSE06_MHz": -22.0, "VASP's_error_percent": {"HSE06": 99, "r²SCAN": -81, "PBEsol": 5}}, "VASP's_error_in_b_in_HSE06_percent": 2}}, "¹³C": {"I": "1/2", "γ/2π_MHz/T": 10.708, "natural_abundance_percent": 1.07, "tests_on_radicals": {"with s-like spin": {"all_electron_a_in_HSE06_MHz": 288, "VASP's_error_percent": {"HSE06": 1, "r²SCAN": 9, "PBEsol": 5}}, "with pure p spin": {"all_electron_a_in_HSE06_MHz": 83.2, "VASP's_error_percent": {"HSE06": 5, "r²SCAN": 40, "PBEsol": 19}}, "VASP's_error_in_b_in_HSE06_percent": 3}}}, "about_the_shells": "No symmetry was imposed on the runs. The approximate point group has those of the crystal's operations that keep the nearby atoms within 0.07 Å (0.2 Å in a flexible network, if its bonds match), and the main spins and their couplings within 15%, in HSE06 or on a mesh if one was run. Spins and tensors are averaged over it, since the supercell and its k-point often have less symmetry than the defect. Where they split like nuclei by more than that, the group found is too low. A shell is the nuclei of one element that lie about as far from the defect's middle and whose principal values match within about 5% of the largest, by symmetry or by chance. Its values are their mean, and its place, neighbours and axis are those of one of them. Only the defect's own atoms, those with the most spin and the most strongly coupled are given, and none that lies nearly as close to the defect's image in the next cell. The values are for one frozen structure, whose spin can be gathered on fewer atoms than ESR finds. A real centre that hops or tunnels between like distortions shows their average, and one on another of the host's sites may differ.", "approximate_point_group": "Cs", "shells": [{"nucleus": "²⁷Al", "count": 1, "role": "the defect's own", "place_Å": "-0.56 0.55 0.55", "from_the_nearest_atom_with_the_most_spin_Å": 1.84, "neighbours": "3 C at 1.80 to 1.84 Å and 1 B at 1.92 Å", "spin_on_each_atom": {"HSE06": 0.048, "DD-PBE0": 0.046, "r²SCAN": 0.037, "PBEsol": 0.041}, "spin_in_its_sphere_in_HSE06": {"s": -0.006, "p": 0.046, "d": 0.022}, "isotropic_a_MHz": {"HSE06": -63.8, "DD-PBE0": -51.0, "r²SCAN": -30.2, "PBEsol": -18.7}, "axial_b_MHz": {"HSE06": 19.0, "DD-PBE0": 17.4, "r²SCAN": 13.6, "PBEsol": 14.0}, "principal_values_in_HSE06_MHz": [-84.6, -81.0, -25.9], "axis_of_b_in_HSE06": "0.79 0.43 0.43", "quadrupole_coupling_eQVzz/h_MHz": {"HSE06": 24.2, "DD-PBE0": 24.1, "r²SCAN": 23.2, "PBEsol": 23.5}, "η_in_HSE06": 0.96}, {"nucleus": "¹¹B", "count": 1, "role": "the defect's own", "place_Å": "0.56 -0.55 -0.55", "from_the_nearest_atom_with_the_most_spin_Å": 3.13, "neighbours": "3 C at 1.53 Å and 1 Al at 1.92 Å", "spin_on_each_atom": {"HSE06": 0.004, "DD-PBE0": 0.004, "r²SCAN": 0.004, "PBEsol": 0.005}, "spin_in_its_sphere_in_HSE06": {"s": -0.001, "p": 0.005}, "isotropic_a_MHz": {"HSE06": -4.27, "DD-PBE0": -3.74, "r²SCAN": -2.25, "PBEsol": -2.25}, "core's_part_of_a_in_HSE06_MHz": -1.19, "axial_b_MHz": {"HSE06": 0.84, "DD-PBE0": 0.85, "r²SCAN": 0.85, "PBEsol": 0.84}, "principal_values_in_HSE06_MHz": [-5.44, -4.78, -2.59], "axis_of_b_in_HSE06": "0.71 0.50 0.50", "quadrupole_coupling_eQVzz/h_MHz": {"HSE06": 4.42, "DD-PBE0": 4.32, "r²SCAN": 4.17, "PBEsol": 3.93}, "η_in_HSE06": 0.04}, {"nucleus": "¹³C", "count": 1, "role": "the one with the most spin in HSE06", "place_Å": "0.40 1.66 1.66", "neighbours": "3 C at 1.50 Å and 1 Al at 1.84 Å", "spin_on_each_atom": {"HSE06": 0.236, "DD-PBE0": 0.213, "r²SCAN": 0.174, "PBEsol": 0.161}, "spin_in_its_sphere_in_HSE06": {"s": 0.009, "p": 0.158}, "isotropic_a_MHz": {"HSE06": 31.5, "DD-PBE0": 25.5, "r²SCAN": 29.4, "PBEsol": 14.2}, "core's_part_of_a_in_HSE06_MHz": -34.2, "axial_b_MHz": {"HSE06": 29.5, "DD-PBE0": 26.6, "r²SCAN": 22.4, "PBEsol": 19.9}, "principal_values_in_HSE06_MHz": [90.5, 2.19, 1.94], "axis_of_b_in_HSE06": "0.62 0.56 0.56"}, {"nucleus": "¹³C", "count": 2, "place_Å": "2.06 1.54 3.34", "from_the_nearest_atom_with_the_most_spin_Å": 2.37, "neighbours": "4 C at 1.53 to 1.54 Å", "spin_on_each_atom": {"HSE06": 0.034, "DD-PBE0": 0.032, "r²SCAN": 0.028, "PBEsol": 0.026}, "spin_in_its_sphere_in_HSE06": {"s": 0.002, "p": 0.025}, "isotropic_a_MHz": {"HSE06": 10.6, "DD-PBE0": 9.3, "r²SCAN": 10.4, "PBEsol": 6.93}, "core's_part_of_a_in_HSE06_MHz": -5.34, "axial_b_MHz": {"HSE06": 5.12, "DD-PBE0": 4.78, "r²SCAN": 4.37, "PBEsol": 3.88}, "principal_values_in_HSE06_MHz": [20.8, 5.5, 5.36], "axis_of_b_in_HSE06": "0.65 0.46 0.60"}, {"nucleus": "¹³C", "count": 2, "place_Å": "-1.62 1.65 -0.39", "from_the_nearest_atom_with_the_most_spin_Å": 2.88, "neighbours": "3 C at 1.50 to 1.52 Å and 1 Al at 1.80 Å", "spin_on_each_atom": {"HSE06": 0.052, "DD-PBE0": 0.049, "r²SCAN": 0.042, "PBEsol": 0.042}, "spin_in_its_sphere_in_HSE06": {"s": 0.002, "p": 0.035}, "isotropic_a_MHz": {"HSE06": 6.35, "DD-PBE0": 5.14, "r²SCAN": 6.1, "PBEsol": 3.06}, "core's_part_of_a_in_HSE06_MHz": -7.62, "axial_b_MHz": {"HSE06": 6.91, "DD-PBE0": 6.52, "r²SCAN": 5.78, "PBEsol": 5.37}, "principal_values_in_HSE06_MHz": [20.2, -0.68, -0.45], "axis_of_b_in_HSE06": "0.74 -0.29 0.60"}, {"nucleus": "¹³C", "count": 1, "place_Å": "0.26 3.34 3.33", "from_the_nearest_atom_with_the_most_spin_Å": 2.37, "neighbours": "4 C at 1.53 to 1.55 Å", "spin_on_each_atom": {"HSE06": 0.032, "DD-PBE0": 0.03, "r²SCAN": 0.027, "PBEsol": 0.025}, "spin_in_its_sphere_in_HSE06": {"s": 0.002, "p": 0.024}, "isotropic_a_MHz": {"HSE06": 10.7, "DD-PBE0": 9.38, "r²SCAN": 10.6, "PBEsol": 6.87}, "core's_part_of_a_in_HSE06_MHz": -5.08, "axial_b_MHz": {"HSE06": 4.75, "DD-PBE0": 4.44, "r²SCAN": 4.06, "PBEsol": 3.58}, "principal_values_in_HSE06_MHz": [20.2, 6.07, 5.74], "axis_of_b_in_HSE06": "0.56 0.59 0.59"}, {"nucleus": "¹³C", "count": 1, "place_Å": "-0.63 2.43 2.43", "from_the_nearest_atom_with_the_most_spin_Å": 1.5, "neighbours": "4 C at 1.50 to 1.55 Å", "spin_on_each_atom": {"HSE06": 0.01, "DD-PBE0": 0.011, "r²SCAN": 0.009, "PBEsol": 0.012}, "spin_in_its_sphere_in_HSE06": {"s": -0.001, "p": 0.006}, "isotropic_a_MHz": {"HSE06": -8.73, "DD-PBE0": -7.38, "r²SCAN": -5.78, "PBEsol": -4.59}, "core's_part_of_a_in_HSE06_MHz": -1.55, "axial_b_MHz": {"HSE06": 2.52, "DD-PBE0": 2.4, "r²SCAN": 2.17, "PBEsol": 2.05}, "principal_values_in_HSE06_MHz": [-11.7, -10.8, -3.7], "axis_of_b_in_HSE06": "0.46 0.63 0.63"}, {"nucleus": "¹³C", "count": 2, "place_Å": "1.17 2.46 0.65", "from_the_nearest_atom_with_the_most_spin_Å": 1.5, "neighbours": "4 C at 1.50 to 1.56 Å", "spin_on_each_atom": {"HSE06": 0.018, "DD-PBE0": 0.017, "r²SCAN": 0.014, "PBEsol": 0.017}, "spin_in_its_sphere_in_HSE06": {"s": -0.001, "p": 0.011}, "isotropic_a_MHz": {"HSE06": -7.22, "DD-PBE0": -6.11, "r²SCAN": -4.41, "PBEsol": -3.71}, "core's_part_of_a_in_HSE06_MHz": -2.71, "axial_b_MHz": {"HSE06": 3.56, "DD-PBE0": 3.34, "r²SCAN": 3.04, "PBEsol": 2.76}, "principal_values_in_HSE06_MHz": [-11.2, -10.4, -0.11], "axis_of_b_in_HSE06": "0.75 0.65 0.13"}], "agreement_between_methods": {"about": "Each is against HSE06. The overlap is 1 − Σ|s − s′|/Σ(|s| + |s′|) over all atoms, and is 1 where their spins are the same. The counts and the mean are over the shells above that have a principal value of 5 MHz or more in HSE06, and the mean is of the changes' sizes, in the principal value whose axis lies nearest to that of HSE06's largest.", "DD-PBE0": {"overlap_of_the_atoms'_spins": 0.96, "shells_with_the_same_sign_of_a": "8 of 8", "same_strongest_shell": true, "mean_change_in_the_largest_principal_value_percent": 12}, "r²SCAN": {"overlap_of_the_atoms'_spins": 0.88, "shells_with_the_same_sign_of_a": "8 of 8", "same_strongest_shell": true, "mean_change_in_the_largest_principal_value_percent": 24}, "PBEsol": {"overlap_of_the_atoms'_spins": 0.87, "shells_with_the_same_sign_of_a": "8 of 8", "same_strongest_shell": true, "mean_change_in_the_largest_principal_value_percent": 39}}, "host_crystal": {"space_group": "Fd-3m", "primitive_cell_Å": ["0.0000 1.7799 -1.7799", "-1.7799 -1.7799 0.0000", "0.0000 1.7799 1.7799"], "supercell_matrix": [[-3, 0, 3], [-3, 0, -3], [-3, -6, -3]], "nearest_image_Å": 10.7}, "run_times": ["a rough start in PBEsol or PBEsol+U, an HSE06 relaxation, and the couplings in HSE06 and then in the three other methods, in VASP (216 atoms): 4,980 s on 16 vCPUs (AMD EPYC)."]}